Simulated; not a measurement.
{"formula": "Ba2SmCu3O7", "space_group": "Pmmm", "property": "optical response and colour of a metal", "method": {"name": "r²SCAN", "program": "our DFT code", "known_error": "In our tests on 21 metals, its reflectance near 633 nm missed the measured one by 4 percentage points in the median, but by 19 to 28 in copper, TiN and AuAl₂, and in an earlier test by 38 in VN."}, "notes": ["The spectrum is that of independent particles, without local fields or spin–orbit coupling. The free electrons' damping isn't calculated, but taken as 0.1 eV. The transitions between bands are smeared by 0.1 eV, and their lifetimes, which would smooth peaks and dips, are left out.", "A reflectance is a flat surface's at normal incidence, and the colour is that of its mirror reflection in daylight. They and ε are means over polarisations. The film is free-standing and has that mean ε, and the sunlight is AM1.5G. The sphere is far smaller than the wavelength, and a value for a range is a mean over photon energy.", "The lowest plasmon is taken as the first energy at which ε₁ rises through zero with an ε₂ under 2, or under 5 if that zero is sharp. The strongest peak of energy loss can lie far higher. Over 8 eV ε₁ often grazes zero, so the plasmon can be many eV wide, and another zero could have counted. Its energy hasn't been tested against measurement.", "The remaining notes are on the crystal's structure and ground state.", "Sm is calculated as trivalent, with its 4f electrons held in the core, so their moment and levels are left out. Its PAW file is pslibrary's, regenerated with an added f projector that was set by agreement with VASP.", "Without a U, r²SCAN can turn an insulating oxide or halide with moments into a metal.", "r²SCAN can give a metal moments that are too large, or that the real one lacks, and can choose the wrong order."], "structure": {"cell": {"a": 3.85, "b": 3.886, "c": 11.681}, "sites": [["Ba", "2q", 0, 0, 0.3191], ["Sm", "1a", 0, 0, 0], ["Cu", "1h", 0.5, 0.5, 0.5], ["Cu", "2t", 0.5, 0.5, 0.1494], ["O", "1d", 0.5, 0, 0.5], ["O", "2r", 0, 0.5, 0.1271], ["O", "2s", 0.5, 0, 0.1269], ["O", "2t", 0.5, 0.5, 0.342]], "relaxed_in": "r²SCAN", "starting_structure": "a measured one from the Crystallography Open Database"}, "values": {"unscreened_plasma_energy_of_free_electrons_eV": 2.18, "least_unscreened_plasma_energy_over_polarisations_eV": 0.49, "polarisation_of_plasmon_and_onset": "along b", "lowest_plasmon_eV": 20.77, "interband_onset_eV": null, "reflectance_percent": {"450 nm": 20, "550 nm": 19, "633 nm": 22, "650 nm": 24}, "permittivity_at_633_nm": {"ε1": 2.1, "ε2": 3.6}, "interband_ε2": {"0.5 eV": 6.7, "0.75 eV": 4.6, "1 eV": 8.3, "1.25 eV": 8.5, "1.5 eV": 6.0, "2 eV": 3.4, "3 eV": 2.7, "5 eV": 1.9}, "colour_CIELAB": {"L*": 51, "a*": 4, "b*": -1, "C*": 5}, "sunlight_absorbed_by_an_opaque_piece_percent": 71, "daylight_through_a_10_nm_film_percent": 69, "width_of_hyperbolic_range_eV": 0.2, "absorption_of_a_small_sphere_in_water_um2_per_um3": {"400 to 700 nm": 21, "700 to 1350 nm": 12}, "mean_interband_ε2_from_800_to_2500_nm": 6.8}, "ground_state": {"method": "r²SCAN", "program": "our DFT code", "energy_above_hull_meV_per_atom": 3, "magnetic_order_without_4f_moments": "antiferromagnetic"}, "notes_on_the_results": {"notes": ["The free electrons' plasma energy is 2.18 eV (1.8 along a, 3.3 along b and 0.5 along c). The plasmon is given for light polarised along b, where the crystal conducts best. That polarisation's ε₁ first rises through zero at 0.86 eV, but with an ε₂ of 9.1 that is too damped to count as a plasmon. The lowest zero that is sharp, or has little loss, is the plasmon at 20.77 eV.", "Up to 8 eV, the mean ε₂ of the transitions between bands has a local peak of 9.8 at 1.1 eV. For light polarised along b, the ε₂ of the transitions between bands is already over 1 at 0.3 eV, the lowest energy that is looked at, so no onset is given. A clear window, in which it stays under 1 just above the plasmon, is looked for only where the plasmon lies under 5 eV.", "At 633 nm, by axis, ε is 1.9 + 2.5i along a, −0.60 + 3.1i along b and 5.0 + 5.0i along c. Depending on the polarisation, it reflects 13% along a, 30% along b and 24% along c, a contrast of 16 points by the unrounded values.", "Between 0.5 and 5 eV, a small sphere of it in water absorbs with its most prominent peak at 2.96 eV, where its cross-section for each volume is 30 μm² per μm³ and ε is 0.00 + 3.0i for the polarisation that absorbs most. The sphere's plasmon needs ε₁ near −3.5 and a small ε₂.", "From 0.3 eV, the lowest energy that is looked at, to 0.50 eV the crystal is hyperbolic: ε₁ is negative for one polarisation and positive for another, and in both larger in size than ε₂. The loss matters least at 0.30 eV, where ε is −16 + 19i along a, −94 + 43i along b and 11 + 7.2i along c. Its upper end is set by the positive ε₁, and just beyond it ε is 7.9 + 7.9i along c.", "r²SCAN puts the filled d bands of Cu too high, so any transitions from them begin too low, in a true metal by some tenths of an eV. These are the figures of the magnetic order that is given, and can change much with that order. The plasma energy and colour can be far off if the moments are false. The 4f electrons of Sm are held in the core, so every transition from or to them is missing."]}, "run_times": {"this_property": ["Our DFT code, r²SCAN single point with independent-particle optics (26 atoms, 243 k-points, 139 empty bands, spin-polarised): 2.2 h on 16 vCPUs (AMD EPYC)."]}}